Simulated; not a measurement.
{"formula": "Ag3Au", "space_group": "Pm-3m", "property": "optical response and colour of a metal", "method": {"name": "r²SCAN", "program": "dft", "known_error": "In our tests on 21 metals, its reflectance near 633 nm missed the measured one by 4 percentage points in the median, but by 19 to 28 in copper, TiN and AuAl₂, and in an earlier test by 38 in VN."}, "notes": ["The spectrum is that of independent particles, without local fields or spin–orbit coupling. The free electrons' damping isn't calculated, but taken as 0.1 eV. The transitions between bands are smeared by 0.1 eV, and their lifetimes, which would smooth peaks and dips, are left out.", "A reflectance is a flat surface's at normal incidence, and the colour is that of its mirror reflection in daylight. They and ε are means over polarisations. The film is free-standing and has that mean ε, and the sunlight is AM1.5G. The sphere is far smaller than the wavelength, and a value for a range is a mean over photon energy.", "r²SCAN puts the filled d bands of Ag and Au too high, so any transitions from them begin too low, in a true metal by some tenths of an eV.", "The lowest plasmon is taken as the first energy at which ε₁ rises through zero with an ε₂ under 2, or under 5 if that zero is sharp."], "structure": {"cell": {"a": 4.107}, "sites": [["Ag", "3c", 0, 0.5, 0.5], ["Au", "1a", 0, 0, 0]], "relaxed_in": "r²SCAN", "starting_structure": "a calculated one from the Materials Project"}, "values": {"unscreened_plasma_energy_of_free_electrons_eV": 8.52, "lowest_plasmon_eV": null, "interband_onset_eV": null, "reflectance_percent": {"450 nm": 74, "550 nm": 88, "633 nm": 95, "650 nm": 95}, "permittivity_at_633_nm": {"ε1": -17, "ε2": 1.8}, "interband_ε2": {"0.5 eV": 28, "0.75 eV": 34, "1 eV": 8.5, "1.25 eV": 3.5, "1.5 eV": 1.9, "2 eV": 0.75, "3 eV": 3.2, "5 eV": 4.3}, "plasmonic_quality_−ε1/ε2_at_633_nm": 9.4, "colour_CIELAB": {"L*": 96, "a*": -1, "b*": 14, "C*": 14}, "sunlight_absorbed_by_an_opaque_piece_percent": 12, "daylight_through_a_10_nm_film_percent": 58, "absorption_of_a_small_sphere_in_water_um2_per_um3": {"400 to 700 nm": 45, "700 to 1350 nm": 0.59}, "mean_interband_ε2_from_800_to_2500_nm": 15}, "ground_state": {"method": "r²SCAN", "program": "dft", "energy_above_hull_meV_per_atom": 0, "magnetic_order": "none"}, "notes_on_the_results": {"notes": ["The mean ε₁ first rises through zero at 6.69 eV, but with an ε₂ of 2.5 that is too damped to count as a plasmon. With such a loss a zero counts only if its width is under a fifth of its energy, and this one's width is more than that energy. The mean ε has no plasmon up to 24 eV.", "Up to 8 eV, the mean ε₂ of the transitions between bands has local peaks of 2.1 at 2.4 eV and 5.3 at 4.4 eV. It is already over 1 at 0.3 eV, the lowest energy that is looked at, so no onset is given. But it falls under 1 higher up. Counting only energies below 5 eV, it stays there longest from 1.83 eV, and that stretch ends at 2.20 eV.", "Between 0.5 and 5 eV, a small sphere of it in water absorbs with its most prominent peak at 2.77 eV, where its cross-section for each volume is 177 μm² per μm³ and ε is −3.7 + 1.7i. The sphere's plasmon needs ε₁ near −3.5 and a small ε₂."]}, "run_times": {"this_property": ["r²SCAN single point with independent-particle optics (4 atoms, 864 k-points, 62 bands, k·p interpolation between the k-points): 23 s on 4 vCPUs (AMD EPYC)."]}}